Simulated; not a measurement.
{"formula": "C16H19ClO2S", "space_group": "P-1", "property": "refractive index and optical absorption", "method": {"name": "r²SCAN+rVV10 by independent particles, moved to HSE06's gap, without excitons, local fields, phonons or spin–orbit coupling", "program": "dft", "known_error": "In our tests on three crystals of molecules or rare-gas atoms the refractive index was 6 to 9% too high, partly because their relaxed cells are denser than the measured ones."}, "notes": ["Local fields, which are strong in a molecule or a molecular ion, would lower the index most along its bonds, and can halve the birefringence, though they hardly changed a carbonate's.", "The onsets rest on HSE06's gap, which is too narrow in such crystals, and leave out excitons, which lower a real edge and so take back much of that error, or reverse it. In our two tests, that gap lay 0.3 and 0.4 eV above the measured edge of absorption.", "Coordinates of k are in the reciprocal axes of the conventional cell.", "The remaining notes are on the crystal's structure and ground state.", "In a crystal of molecules, the gap in r²SCAN+rVV10 was typically 35 to 45% narrower than by G₀W₀ in our tests."], "values": {"refractive_index_at_long_wavelengths": 1.74, "electronic_permittivity": 3.03, "refractive_index_at_589_nm": 1.78, "refractive_index_at_589_nm_by_polarisation": {"at 40° from c": 1.6, "at 11° from b": 1.81, "at 36° from a": 1.91}, "birefringence_at_long_wavelengths": 0.271, "birefringence_at_589_nm": 0.312, "abbe_number": 26, "onset_of_direct_absorption_at_1_per_μm_eV": 4.12, "onset_above_band_gap_eV": 0.02, "onset_of_direct_absorption_at_10_per_μm_eV": 4.96, "direct_absorption_at_589_nm_per_μm": 0, "efficiency_of_an_ideal_solar_cell_0.5_μm_thick_by_direct_absorption_percent": 0.0}, "structure": {"cell": {"a": 5.741, "b": 11.396, "c": 12.201, "alpha": 68.21, "beta": 77.19, "gamma": 83.37}, "sites": [["C", "2i", 0.0044, 0.3381, 0.3406], ["C", "2i", 0.0702, 0.6457, 0.0079], ["C", "2i", 0.0752, 0.1888, 0.7661], ["C", "2i", 0.0962, 0.4484, 0.3372], ["C", "2i", 0.1228, 0.2645, 0.2757], ["C", "2i", 0.171, 0.2143, 0.6329], ["C", "2i", 0.2145, 0.0915, 0.6073], ["C", "2i", 0.2448, 0.0992, 0.8428], ["C", "2i", 0.2835, 0.9764, 0.8172], ["C", "2i", 0.2994, 0.6509, 0.9238], ["C", "2i", 0.3164, 0.4914, 0.2652], ["C", "2i", 0.3431, 0.307, 0.2023], ["C", "2i", 0.3814, 0.999, 0.6846], ["C", "2i", 0.4299, 0.4186, 0.1983], ["C", "2i", 0.4285, 0.606, 0.2594], ["C", "2i", 0.4758, 0.7364, 0.8776], ["H", "2i", -0.0049, 0.5002, 0.3921], ["H", "2i", 0.0801, 0.3425, 0.0372], ["H", "2i", 0.0564, 0.7219, 0.0429], ["H", "2i", 0.0494, 0.1787, 0.2814], ["H", "2i", 0.053, 0.5553, 0.0829], ["H", "2i", 0.0423, 0.0477, 0.6269], ["H", "2i", 0.0999, 0.8538, 0.2066], ["H", "2i", 0.0467, 0.2771, 0.579], ["H", "2i", 0.05, 0.278, 0.7825], ["H", "2i", 0.1152, 0.9266, 0.8482], ["H", "2i", 0.1759, 0.0797, 0.9388], ["H", "2i", 0.2898, 0.1104, 0.512], ["H", "2i", 0.3262, 0.6453, 0.3252], ["H", "2i", 0.3389, 0.2639, 0.6055], ["H", "2i", 0.4017, 0.9098, 0.6685], ["H", "2i", 0.3895, 0.4175, 0.7237], ["H", "2i", 0.4182, 0.1426, 0.8205], ["H", "2i", 0.4413, 0.6794, 0.1699], ["H", "2i", 0.4406, 0.9617, 0.3404], ["O", "2i", 0.2744, 0.0804, 0.1312], ["O", "2i", 0.3533, 0.5558, 0.8781], ["S", "2i", 0.4772, 0.8714, 0.9162], ["Cl", "2i", 0.2717, 0.71, 0.5668]], "relaxed_in": "r²SCAN+rVV10", "starting_structure": "a measured one from the Crystallography Open Database"}, "ground_state": {"method": "r²SCAN+rVV10", "program": "dft", "energy_above_hull_meV_per_atom": 162, "magnetic_order": "none"}, "notes_on_the_results": {"notes": ["Every transition is moved up by 0.86 eV, which makes the least direct gap 4.12 eV, as in HSE06. The band gap in HSE06 is 4.10 eV, and without phonons nothing is absorbed between the two.", "The transition across r²SCAN+rVV10's least direct gap, at a point near k = (0.5, −0.25, 0.08), is weak: its Kane energy 2|p|²/m is 0.35 eV, as a mean over polarisations. The first transition at that point whose mean Kane energy is 1 eV or more lies 0.87 eV higher.", "Some polarisation reaches 1 per μm at 4.12 eV, and at 5.00 eV all of them do, a spread of 0.88 eV. The first polarisation lies at 37° from a and the last at 42° from c, 85° apart.", "Up to 11 eV, the mean ε₂, smoothed by 0.1 eV, has peaks of 0.79 at 4.4 eV, 4.1 at 5.1 eV, 2.4 at 6.0 eV and 1.4 at 7.7 eV.", "The mean indices, the absorption, its onsets and the efficiency are from n and k averaged over the three principal polarisations, whose permittivities are the eigenvalues of the complex tensor. The electronic permittivity is the mean of those eigenvalues in the static limit, and so needn't be the mean index squared."]}, "run_times": {"this_property": ["HSE06 single point with band energies (78 atoms, 12 k-points, bands at 5 k-points): 50 s on 32 vCPUs (Intel Xeon).", "r²SCAN+rVV10 single point with independent-particle optics (78 atoms, 30 k-points, 288 bands, k·p interpolation between the k-points): 73 s on 16 vCPUs (Intel Xeon).", "r²SCAN+rVV10 single point with independent-particle optics (78 atoms, 30 k-points, 1 k-point for the optics, 107 empty bands): 43 s on 16 vCPUs (Intel Xeon).", "Together these used 58 vCPU-minutes."]}}